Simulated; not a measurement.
{"formula": "C13H14O6", "space_group": "P-1", "property": "relaxed structure and formation energy", "method": {"name": "r²SCAN+rVV10", "program": "dft", "known_error": "On molecular and organic crystals with hydrogen in our tests, none with a Hubbard U, it put 14 formation energies 0.1 eV per atom below their measured enthalpies, and made volumes 5% too small, on average. Its competing phases and elements may have used any of our builds. Put on one zero, their energies agreed within 0.13 meV per atom in nine of ten, but about one magnetic run in fifty ended in another state."}, "notes": ["The hull is built from a list of measured and predicted phases of these elements, in the same method. Most of those were relaxed by a learned potential and then loosely by DFT, which in a few left the potential's cell as it was.", "The formation energy leaves out zero-point energy, which matters with so much hydrogen.", "The cohesive energy is relative to free atoms, and not to free molecules.", "An organic compound can lie far above the hull and still keep, since its bonds change only over high barriers.", "The groups are judged by their atoms' distances, and leave out bonds to metals.", "A label such as C1 counts that element's sites, in the structure's order.", "The formation energy is relative to graphite, H₂ molecules and O₂ molecules.", "Our list of phases has no other structure of this formula, so none was compared.", "In a crystal of molecules, the gap in r²SCAN+rVV10 was typically 35 to 45% narrower than by G₀W₀ in our tests."], "structure": {"cell": {"a": 4.568, "b": 9.524, "c": 13.992, "alpha": 87.2, "beta": 86.18, "gamma": 79.38}, "sites": [["C", "2i", 0.0416, 0.0199, 0.1655], ["C", "2i", 0.0508, 0.3348, 0.9264], ["C", "2i", 0.0665, 0.6776, 0.4755], ["C", "2i", 0.0781, 0.902, 0.1077], ["C", "2i", 0.0821, 0.207, 0.8679], ["C", "2i", 0.1591, 0.8211, 0.4619], ["C", "2i", 0.1544, 0.9708, 0.7535], ["C", "2i", 0.2209, 0.1325, 0.1381], ["C", "2i", 0.2773, 0.1979, 0.7868], ["C", "2i", 0.2929, 0.4451, 0.2647], ["C", "2i", 0.3153, 0.0796, 0.7298], ["C", "2i", 0.3582, 0.3461, 0.1823], ["C", "2i", 0.4682, 0.9364, 0.3548], ["H", "2i", 0.0296, 0.0933, 0.5509], ["H", "2i", 0.0422, 0.348, 0.5869], ["H", "2i", 0.0913, 0.3197, 0.4623], ["H", "2i", 0.0544, 0.4881, 0.2734], ["H", "2i", 0.1665, 0.5672, 0.9672], ["H", "2i", 0.1825, 0.8797, 0.7083], ["H", "2i", 0.2329, 0.8958, 0.0453], ["H", "2i", 0.2579, 0.5929, 0.4881], ["H", "2i", 0.2699, 0.8487, 0.5233], ["H", "2i", 0.3011, 0.3999, 0.1137], ["H", "2i", 0.3658, 0.3892, 0.3313], ["H", "2i", 0.4117, 0.5339, 0.2509], ["H", "2i", 0.4024, 0.2825, 0.7694], ["H", "2i", 0.4077, 0.7051, 0.8246], ["O", "2i", 0.1526, 0.6587, 0.0026], ["O", "2i", 0.1784, 0.2363, 0.2014], ["O", "2i", 0.2029, 0.4282, 0.9072], ["O", "2i", 0.3699, 0.815, 0.3791], ["O", "2i", 0.3885, 0.1302, 0.0672], ["O", "2i", 0.389, 0.0471, 0.3964]], "relaxed_in": "r²SCAN+rVV10", "before_relaxation": {"source": "a measured one from the Crystallography Open Database", "space_group": "P-1", "cell": {"a": 4.537, "b": 9.732, "c": 14.58, "alpha": 89.32, "beta": 84.78, "gamma": 81.38}, "sites": [["C", "2i", 0.0351, 0.0188, 0.164], ["C", "2i", 0.0546, 0.3343, 0.9263], ["C", "2i", 0.0691, 0.679, 0.4728], ["C", "2i", 0.0713, 0.9016, 0.107], ["C", "2i", 0.0895, 0.2066, 0.8685], ["C", "2i", 0.1567, 0.8212, 0.4589], ["C", "2i", 0.161, 0.9723, 0.7562], ["C", "2i", 0.2148, 0.1318, 0.137], ["C", "2i", 0.2852, 0.1985, 0.7888], ["C", "2i", 0.2901, 0.4382, 0.2657], ["C", "2i", 0.3227, 0.0809, 0.7327], ["C", "2i", 0.3544, 0.344, 0.1832], ["C", "2i", 0.4642, 0.9341, 0.3519], ["H", "2i", 0.022, 0.104, 0.5511], ["H", "2i", 0.039, 0.345, 0.583], ["H", "2i", 0.068, 0.326, 0.4668], ["H", "2i", 0.07, 0.477, 0.278], ["H", "2i", 0.158, 0.5696, 0.973], ["H", "2i", 0.182, 0.8874, 0.7155], ["H", "2i", 0.209, 0.8926, 0.0504], ["H", "2i", 0.245, 0.61, 0.4822], ["H", "2i", 0.264, 0.844, 0.5125], ["H", "2i", 0.293, 0.397, 0.1274], ["H", "2i", 0.383, 0.391, 0.318], ["H", "2i", 0.392, 0.516, 0.2587], ["H", "2i", 0.403, 0.272, 0.7713], ["H", "2i", 0.442, 0.6944, 0.8239], ["O", "2i", 0.1488, 0.6592, 0.0038], ["O", "2i", 0.175, 0.2327, 0.201], ["O", "2i", 0.2063, 0.4277, 0.9074], ["O", "2i", 0.3627, 0.8149, 0.3752], ["O", "2i", 0.3794, 0.1318, 0.0675], ["O", "2i", 0.3915, 0.0418, 0.3946]]}}, "values": {"formation_energy_eV_per_atom": -0.425, "energy_above_hull_meV_per_atom": 177, "cohesive_energy_eV_per_atom": 4.97, "band_gap_eV": 3.59, "gap_is_direct": true, "least_direct_gap_eV": 3.59, "density_g_per_cm3": 1.48, "volume_Å3_per_atom": 9.04, "magnetic_order": "none", "covalent_groups_of_non_metals_per_formula_unit": {"C13H14O6": 1}, "dimensions_of_bonding": 0, "is_polar": false, "nearest_neighbours_Å": {"H–O": 1.01, "C–H": 1.08, "C–O": 1.21, "C–C": 1.39}, "neighbours": {"C1, C5 and C11": "3 C at 1.39 to 1.49 Å", "C2, C8 and C13": "2 O at 1.21 to 1.34 Å (124° apart) and 1 C at 1.48 to 1.49 Å", "C3 and C10": "3 H at 1.09 Å and 1 C at 1.50 Å", "C4, C7 and C9": "1 H at 1.08 Å and 2 C at 1.39 Å (C–C–C 119 to 120°)", "C6 and C12": "2 H at 1.09 Å (107 to 108° apart), 1 O at 1.45 Å and 1 C at 1.50 Å (O–C–C 107 to 108°)", "H1, H2, H3, H4, H6, H7, H8, H9, H10, H11, H12, H13 and H14": "1 C at 1.08 to 1.09 Å", "H5": "1 O at 1.01 Å, facing 1 O at 1.58 Å (O–H···O 176°)", "O1": "1 H at 1.01 Å and 1 C at 1.31 Å", "O2 and O4": "2 C at 1.34 to 1.45 Å (115 to 116° apart)", "O3, O5 and O6": "1 C at 1.21 to 1.24 Å"}, "lowest_mixture_of_other_formulas": [{"formula": "H2O", "space_group": "R-3", "share_of_atoms": 0.545, "formation_energy_eV_per_atom": -1.067, "structure_is_from": "the Materials Project"}, {"formula": "C", "share_of_atoms": 0.379}, {"formula": "CH4", "space_group": "I-43m", "share_of_atoms": 0.076, "formation_energy_eV_per_atom": -0.258, "structure_is_from": "the Materials Project"}], "energy_above_that_mixture_meV_per_atom": 177}, "measured": ["Measured at 110 K: a = 4.537 Å, b = 9.732 Å, c = 14.580 Å, α = 89.32°, β = 84.78° and γ = 81.38° (Acta Crystallographica E, 2006; COD 2211349). The relaxed volume is 5.9% smaller. In the measured cell, the relaxed fractional coordinates put every atom but H within 0.08 Å of its measured place, and every H within 0.24 Å. A measured place of H is often rough, above all where it was found with X-rays, which hardly see H and put it too near the atom that it is bonded to."], "notes_on_the_results": {"notes": ["DFT reaches this structure both by itself and after a learned potential has taken the relaxation's first steps. No distortion of lower symmetry was looked for, except any that an order of spins or orbitals brings, so the crystal may be unstable against one.", "Its volume ends 6% smaller than in the measured structure from which it began. The calculation leaves out thermal and zero-point expansion.", "The strongest bonds, judged by their lengths, form separate C₁₃H₁₄O₆ groups, and the shortest contact between those is H–O at 1.58 Å. Between atoms other than H it is O–O at 2.59 Å.", "No moments survive from a start with parallel spins.", "The band gap is direct, at the zone-boundary point k = (0.5, 0.5, 0). The valence bands are as high at the zone-boundary point k = (0.5, 0, 0), to within 0.01 eV. The conduction bands are as low at the zone-boundary point k = (0, 0, 0.5), to within 0.01 eV. Here k is in the reciprocal axes of the conventional cell."]}, "run_times": {"relaxation_and_ground_state": ["The learned potential PET-MAD, first guess at the structure, which DFT may not use (66 atoms): 51 s on 4 vCPUs (AMD EPYC).", "r²SCAN+rVV10 single point, 2 runs (66 atoms, 16 k-points, spin-polarised): 9 to 10 s each on 16 vCPUs (AMD EPYC).", "r²SCAN+rVV10 relaxation, 5 runs (66 atoms): from 6 s (16 k-points, 2 steps) to 51 s (12 k-points, 11 steps) on 16 vCPUs, summing to 1.7 min.", "r²SCAN+rVV10 single point with band energies, 2 runs (66 atoms, 16 k-points): 25 s (bands at 51 k-points) and 30 s (bands at 70 k-points) on 16 vCPUs (Intel Xeon).", "Together these used 51 vCPU-minutes."]}}